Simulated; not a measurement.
{"formula": "MnScSe3", "space_group": "C2/m", "property": "relaxed structure and formation energy", "method": {"name": "r²SCAN", "program": "dft", "known_error": "On compounds other than oxides and halides in our tests, it missed measured formation enthalpies by 0.06 eV per atom and volumes by 1.6% on average. Its competing phases and elements may have used any of our builds. Put on one zero, their energies agreed within 0.13 meV per atom in nine of ten, but about one magnetic run in fifty ended in another state."}, "notes": ["A learned potential took the relaxation's first steps, and DFT finished it. No distortion of lower symmetry was looked for, except any that an order of spins or orbitals brings, so the crystal may be unstable against one.", "The hull is built from a list of measured and predicted phases of these elements, in the same method. Most of those were relaxed by a learned potential and then loosely by DFT, which in a few left the potential's cell as it was.", "In our tests the cohesive energies of 22 transition metals missed by 0.4 eV per atom on average, and a compound carries its elements' errors in proportion.", "A label such as Se1 counts that element's sites, in the structure's order.", "Our list of phases has no other structure of this formula, so none was compared.", "r²SCAN can choose the wrong magnetic order, or give one to a crystal that really has none."], "caution": "Some of these results are doubtful; see the notes after them.", "values": {"formation_energy_eV_per_atom": -1.279, "energy_above_hull_meV_per_atom": 99, "cohesive_energy_eV_per_atom": 4.25, "band_gap_eV": 0.16, "gap_is_direct": false, "least_direct_gap_eV": 0.43, "density_g_per_cm3": 4.85, "volume_Å3_per_atom": 23.06, "magnetic_order": "antiferromagnetic", "kind_of_order_is_decided_in_this_method": true, "net_moment_μB_per_formula_unit": 0.0, "dimensions_of_bonding": 3, "is_polar": false, "nearest_neighbours_Å": {"Mn–Se": 2.49, "Sc–Se": 2.66}, "neighbours": {"Mn": "6 Se (2 at 2.49, 2 at 2.54 and 2 at 2.83 Å) [MnSe₆ octahedron, uneven bonds, angles 86 to 97°]", "Sc": "6 Se (2 at 2.66, 2 at 2.71 and 2 at 2.73 Å) [ScSe₆ octahedron, angles 86 to 97°]", "Se1": "2 Mn at 2.54 Å and 2 Sc at 2.71 Å", "Se2": "2 Mn at 2.49 and 2.83 Å and 2 Sc at 2.66 and 2.73 Å"}, "shortest_distances_of_other_pairs_Å": {"Mn–Sc": 3.66, "Mn–Mn": 3.68, "Sc–Sc": 3.74}, "lowest_mixture_of_other_formulas": [{"formula": "MnSc2Se4", "space_group": "Fd-3m", "share_of_atoms": 0.7, "formation_energy_eV_per_atom": -1.679, "structure_is_from": "the Materials Project"}, {"formula": "MnSe2", "space_group": "P-3m1", "share_of_atoms": 0.3, "formation_energy_eV_per_atom": -0.675, "structure_is_by_analogy": true}], "energy_above_that_mixture_meV_per_atom": 99}, "structure": {"cell": {"a": 6.678, "b": 11.383, "c": 6.596, "beta": 113.07}, "sites": [["Mn", "4g", 0, 0.1617, 0], ["Sc", "4h", 0, 0.3359, 0.5], ["Se", "4i", 0.2083, 0, 0.2622], ["Se", "8j", 0.2272, 0.3216, 0.2357]], "relaxed_in": "r²SCAN", "before_relaxation": {"source": "a calculated one from the Alexandria database", "space_group": "C2/m", "cell": {"a": 6.632, "b": 11.512, "c": 6.586, "beta": 112.83}, "sites": [["Mn", "4g", 0, 0.1632, 0], ["Sc", "4h", 0, 0.3383, 0.5], ["Se", "4i", 0.2052, 0, 0.2617], ["Se", "8j", 0.2314, 0.3211, 0.2356]]}}, "notes_on_the_results": {"notes": ["Through its 6 Se, Mn shares edges with 3 Mn and 4 Sc, and corners with 4 Sc. Through its 6 Se, Sc shares edges with 4 Mn and 3 Sc, and corners with 4 Mn.", "The formation energy is relative to antiferromagnetic δ-Mn (lower in r²SCAN than its usual form), hcp Sc (ferromagnetic in r²SCAN, unlike the real metal; the moments lower that metal by about 40 meV per Sc atom) and trigonal Se.", "The MnSe₂ in the mixture lies 46 meV per atom below a measured form, which is in space group Pa-3 (COD 1010097).", "The band gap is indirect, from Γ to the zone-boundary point k = (0, 1, 0.5). The least direct gap lies at the zone-boundary point k = (0, 1, 0.5). Here k is in the reciprocal axes of the conventional cell.", "Calculated moments can open a gap as narrow as this crystal's in one that is really a metal, as r²SCAN's do in TaSe₂, though a real gap may also be wider."]}, "run_times": {"relaxation_and_ground_state": ["The learned potential PET-OMat, first guess at the structure, which DFT may not use (10 atoms): 15 s on 4 vCPUs (AMD EPYC).", "r²SCAN single point (10 atoms, 40 k-points, spin-polarised): 13 s on 4 vCPUs (Intel Xeon).", "r²SCAN single point, 17 runs (spin-polarised): from 8 s (10 atoms, 135 k-points, light settings) to 24 s (20 atoms, 96 k-points, light settings) on 16 vCPUs, summing to 4.4 min.", "r²SCAN relaxation, 2 runs (10 atoms, spin-polarised, 6 steps): 20 s (100 k-points) and 26 s (180 k-points) on 16 vCPUs (AMD EPYC).", "r²SCAN single point with band energies, 3 runs (10 atoms, 180 k-points, spin-polarised): from 14 s (bands at 20 k-points) to 36 s (bands at 151 k-points) on 16 vCPUs (AMD EPYC), summing to 66 s.", "Together these used 1.7 vCPU-hours."]}}